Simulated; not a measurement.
{"formula": "LiBiMgBr6", "space_group": "P-31c", "property": "orbital make-up of the electronic states", "method": {"name": "r²SCAN+rVV10, with Löwdin's projections of the states", "program": "our DFT code", "known_error": "In our tests on 61 crystals, our DFT code and VASP agreed within 0.05 eV on a centre and 1 point on a share nine times in ten, but another choice of orbitals often changes a share by 10 to 60% of itself, and typically moves a centre by 0.1 eV, or by 0.3 for an early metal's d and 0.7 for a metal's p."}, "notes": ["Our DFT code projects the states on free atoms' orbitals, made orthogonal by Löwdin's method, and our own script averages over energy, so counts and shares are approximate.", "A shell's centre is the mean energy of the middle 80% of its filled states, over all its element's atoms, and its marks are the means around their 10% and 90% points. Its count includes its share of the bonds, so a formally empty shell has one too.", "Energies are from the valence-band top, and states are counted down to −17 eV. A shell may have gaps between its marks, so its centre is a mean and needn't be a level. Weight in a distant band can pull a mark far out, and the centre too.", "The shares of the highest filled and the lowest empty state are means over any states that are degenerate with them. Those within 0.3 eV can differ, since a flatter band nearby can outweigh that state.", "The rest of the states lies in shells that aren't named, such as most elements' outer s, or in no orbital, as between the atoms. Most metals' empty p shells aren't projected on, so their neighbours' counts and shares take in part of that weight.", "These states are calculated without spin–orbit coupling, which would split Bi 6p and Br 4p.", "The remaining notes are on the crystal's structure and ground state.", "Without spin–orbit coupling, the gap in r²SCAN+rVV10 of a compound of Pb, Bi or Po can be far wider than the real one, as it is in PbTe and Bi₂Te₃.", "With spin–orbit coupling a gap in r²SCAN+rVV10 is usually too narrow, so it needn't be nearer the real one than the gap without."], "structure": {"cell": {"a": 6.893, "c": 12.383}, "sites": [["Li", "2b", 0, 0, 0], ["Bi", "2c", "1/3", "2/3", 0.25], ["Mg", "2d", "2/3", "1/3", 0.25], ["Br", "12i", 0.0219, 0.3494, 0.6234]], "relaxed_in": "r²SCAN+rVV10", "starting_structure": "a calculated one from the Alexandria database"}, "values": {"filled_shells": {"Bi 6s": {"electrons_per_atom": 2.0, "centre_eV": -9.25, "lower_mark_eV": -12.5, "upper_mark_eV": -2.5}, "Bi 6p": {"electrons_per_atom": 2.0, "centre_eV": null, "lower_mark_eV": null, "upper_mark_eV": -2.0}, "Br 4p": {"electrons_per_atom": 5.5, "centre_eV": -1.55, "lower_mark_eV": -3.3, "upper_mark_eV": -0.3}}, "shares_within_0.3_eV_of_the_valence_band_top_percent": {"Br 4p": 94, "Bi 6s": 5, "the rest": 1}, "shares_within_0.3_eV_of_the_conduction_band_bottom_percent": {"Bi 6p": 62, "Br 4p": 27, "the rest": 12}, "shares_of_the_highest_filled_state_percent": {"Br 4p": 90, "Bi 6s": 9, "the rest": 1}, "shares_of_the_lowest_empty_state_percent": {"Bi 6p": 61, "Br 4p": 23, "the rest": 16}}, "ground_state": {"method": "r²SCAN+rVV10", "program": "our DFT code", "energy_above_hull_meV_per_atom": 24, "magnetic_order": "none"}, "notes_on_the_results": {"notes": ["Part of Bi 6p lies far down, among the s bands, which pull its lower mark down to −12.6 eV, and can pull its centre too, which comes out at −3.94 eV, so neither is given as a value."]}, "run_times": {"this_property": ["Our DFT code, r²SCAN+rVV10 single point with density of states (18 atoms, 75 k-points, 500-point k-mesh for the density of states): 27 s on 16 vCPUs (Intel Xeon)."]}}